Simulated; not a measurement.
{"material": "amorphous BaHfO₃ on Ge", "family": "amorphous insulators on silicon, germanium and other cubic channels", "design": {"channel": "Ge", "host": "Ba", "guest": "Hf", "share": 0.5, "nitrogen": 0}, "what": "one cell of amorphous BaHfO₃", "formula": "Ba19Hf19O57", "method": "Quenched from the melt with the learned potential PET-MAD, which also gave the vibrations, and relaxed with its cell in r²SCAN (our DFT code). The gap with vibrations is from one snapshot, so its difference from the gap at rest is noisy. A gap is at Γ. It passes over one filled level for every 20 anions, and up to as many empty ones that are spread over fewer than ten atoms. The optical permittivity is from r²SCAN in VASP.", "check_against_measurements": {"summary": "This method failed its check, against internal photoemission from one group on 12 channels and photoemission from seven groups on silicon. Between channels, a change in the insulator's conduction edge over the channel's valence edge was 0.68 eV off (root mean square), where 0.5 was allowed and predicting no change gives 0.70. A change of insulator was 0.69 eV off for electrons, against 0.64, and 0.87 for holes, against 0.92. Without silica, both were about twice as far off as predicting no change. Against internal photoemission, the conduction edges of insulators other than silica lay 0.5 eV too low on silicon, on average, and 0.5 eV too high on germanium. Barriers for holes were 0.7 eV too high on average, and Al₂O₃'s and HfO₂'s on silicon 0.9 to 2.3 eV too high. Nine of the alloy channels weren't compared, SiGe among them. The channel's gap, which the barrier for electrons subtracts, is unchecked, as are the density, the permittivity and the bonds.", "properties": {}}, "caveats": ["By our own rule, a cell is partly crystallised if its cations' strongest Bragg peak is over half a perfect crystal's. Glassy ones have 0.15 to 0.4 of it, and some lie between.", "The hybrid's gaps of these glasses can miss those of real films by about 2 eV either way. Silica's is 9.9 eV against a measured 8.9 (Afanas'ev and Stesmans, 2000)."], "quench_ps": 13.8, "partly_crystallised": false, "density_g_cm3": 7.017, "optical_permittivity_zz": 3.683, "gap_ev": {"r2scan": 3.675, "hse06": 4.603, "dielectric_dependent_pbe0": 5.538, "dielectric_dependent_pbe0_with_vibrations": 5.336}, "cations": {"Ba": {"anions_around": 6.158, "median_bond_angstrom": 2.712}, "Hf": {"anions_around": 5.842, "median_bond_angstrom": 2.075}}, "largest_force_left_ev_angstrom": 0.051, "structure_from_learned_potential": {"lattice_angstrom": [[11.887, 0.0, 0.0], [0.0, 11.887, 0.0], [0.0, 0.0, 11.887]], "sites_fractional": [["Hf", 0.5727, 0.3871, 0.1562], ["Ba", 0.8738, 0.0028, 0.915], ["O", 0.307, 0.0307, 0.3447], ["Ba", 0.8451, 0.7059, 0.8459], ["O", 0.4453, 0.068, 0.1475], ["O", 0.7198, 0.9682, 0.5178], ["O", 0.7822, 0.7871, 0.0429], ["Ba", 0.3507, 0.0134, 0.5687], ["O", 0.2597, 0.6556, 0.385], ["Hf", 0.8382, 0.6835, 0.4409], ["O", 0.8381, 0.3076, 0.1582], ["O", 0.8515, 0.1071, 0.6641], ["Ba", 0.6326, 0.4417, 0.4614], ["O", 0.0406, 0.1014, 0.8434], ["O", 0.0287, 0.2718, 0.2916], ["O", 0.2376, 0.3586, 0.92], ["O", 0.6537, 0.0424, 0.2881], ["O", 0.4066, 0.3843, 0.1285], ["O", 0.807, 0.8879, 0.7444], ["Hf", 0.8834, 0.9375, 0.6038], ["Ba", 0.511, 0.6765, 0.6593], ["O", 0.8484, 0.0926, 0.1163], ["Hf", 0.2773, 0.5289, 0.4867], ["O", 0.9121, 0.769, 0.5644], ["Hf", 0.9876, 0.2047, 0.1433], ["O", 0.4892, 0.5818, 0.0036], ["Hf", 0.7653, 0.272, 0.7146], ["O", 0.1467, 0.2014, 0.0877], ["O", 0.1364, 0.7703, 0.154], ["Hf", 0.1589, 0.2043, 0.9148], ["Ba", 0.2389, 0.9641, 0.1219], ["Hf", 0.4666, 0.0234, 0.3022], ["Hf", 0.2183, 0.6479, 0.7458], ["Hf", 0.022, 0.1603, 0.6782], ["O", 0.5093, 0.8581, 0.3119], ["O", 0.0723, 0.6434, 0.8228], ["O", 0.5956, 0.521, 0.2452], ["Ba", 0.9322, 0.8655, 0.1999], ["O", 0.2525, 0.5845, 0.0485], ["O", 0.0419, 0.0585, 0.2351], ["O", 0.7529, 0.783, 0.3233], ["Ba", 0.6158, 0.883, 0.1074], ["Ba", 0.0014, 0.3961, 0.483], ["Hf", 0.7302, 0.1782, 0.2108], ["O", 0.6953, 0.2442, 0.5596], ["O", 0.2125, 0.4142, 0.3919], ["O", 0.6524, 0.6147, 0.8082], ["Ba", 0.1758, 0.9318, 0.8043], ["O", 0.6638, 0.6948, 0.5028], ["O", 0.445, 0.1207, 0.7214], ["O", 0.9275, 0.3128, 0.6792], ["O", 0.7968, 0.4022, 0.853], ["O", 0.1583, 0.2471, 0.7381], ["Hf", 0.6264, 0.4667, 0.8632], ["Hf", 0.4109, 0.7217, 0.9397], ["Hf", 0.3545, 0.4668, 0.9801], ["O", 0.0414, 0.9841, 0.643], ["O", 0.4992, 0.8192, 0.8437], ["O", 0.4808, 0.3764, 0.8947], ["O", 0.5124, 0.8704, 0.5576], ["O", 0.6173, 0.2868, 0.289], ["Ba", 0.0239, 0.4367, 0.8426], ["Hf", 0.7888, 0.2956, 0.9873], ["Ba", 0.3828, 0.3273, 0.7018], ["Ba", 0.1174, 0.8081, 0.4639], ["Hf", 0.6788, 0.1196, 0.4552], ["O", 0.179, 0.531, 0.6235], ["O", 0.5116, 0.1097, 0.4457], ["O", 0.8222, 0.1698, 0.3663], ["O", 0.9604, 0.2701, 0.9789], ["O", 0.6301, 0.3826, 0.7155], ["O", 0.0339, 0.8522, 0.9557], ["O", 0.4145, 0.8077, 0.0795], ["O", 0.25, 0.7571, 0.894], ["Ba", 0.4163, 0.6563, 0.2285], ["Ba", 0.6022, 0.9706, 0.7291], ["Ba", 0.7935, 0.599, 0.1488], ["Hf", 0.1107, 0.709, 0.999], ["O", 0.2691, 0.0868, 0.9271], ["O", 0.8318, 0.5199, 0.4504], ["O", 0.3533, 0.5732, 0.8188], ["O", 0.9459, 0.9616, 0.4327], ["O", 0.2469, 0.7748, 0.6462], ["O", 0.4293, 0.4956, 0.5354], ["Ba", 0.1113, 0.561, 0.2296], ["Ba", 0.4732, 0.1594, 0.9431], ["O", 0.9714, 0.6848, 0.3377], ["Ba", 0.2624, 0.2477, 0.2672], ["O", 0.9905, 0.5973, 0.0416], ["Hf", 0.6268, 0.8415, 0.4357], ["Hf", 0.9829, 0.1143, 0.383], ["O", 0.644, 0.2277, 0.0727], ["O", 0.6855, 0.4371, 0.0305], ["O", 0.0651, 0.1798, 0.5122], ["O", 0.7349, 0.1869, 0.8609]]}, "structure_after_r2scan": {"lattice_angstrom": [[10.747, 0.192, -0.065], [0.192, 12.628, -0.256], [-0.065, -0.256, 12.063]], "sites_fractional": [["Hf", 0.5708, 0.4103, 0.1564], ["Ba", 0.8631, 0.0041, 0.9244], ["O", 0.2595, 0.0307, 0.3967], ["Ba", 0.8408, 0.7347, 0.8438], ["O", 0.408, 0.0855, 0.2031], ["O", 0.7148, 0.9446, 0.4993], ["O", 0.7665, 0.8384, 0.0214], ["Ba", 0.3063, 0.0954, 0.6095], ["O", 0.253, 0.6312, 0.3786], ["Hf", 0.8524, 0.6852, 0.4234], ["O", 0.8652, 0.2982, 0.1737], ["O", 0.8329, 0.0881, 0.6054], ["Ba", 0.6363, 0.4578, 0.4503], ["O", 0.0343, 0.089, 0.829], ["O", 0.0747, 0.2232, 0.2955], ["O", 0.2366, 0.3385, 0.9171], ["O", 0.635, 0.0796, 0.3112], ["O", 0.3863, 0.403, 0.1336], ["O", 0.8139, 0.9009, 0.7279], ["Hf", 0.8959, 0.9244, 0.5811], ["Ba", 0.5048, 0.6731, 0.6468], ["O", 0.8332, 0.0979, 0.1258], ["Hf", 0.2489, 0.5318, 0.5003], ["O", 0.9315, 0.7678, 0.5502], ["Hf", 0.0058, 0.1785, 0.1458], ["O", 0.4855, 0.5695, 0.0106], ["Hf", 0.7033, 0.2784, 0.7252], ["O", 0.1746, 0.1661, 0.0716], ["O", 0.1811, 0.7769, 0.1427], ["Hf", 0.16, 0.1878, 0.9029], ["Ba", 0.2541, 0.963, 0.0916], ["Hf", 0.4468, 0.0309, 0.3471], ["Hf", 0.2099, 0.6125, 0.7557], ["Hf", 0.0043, 0.1461, 0.673], ["O", 0.4895, 0.8788, 0.3124], ["O", 0.0535, 0.6251, 0.8383], ["O", 0.5853, 0.5378, 0.2499], ["Ba", 0.9424, 0.8578, 0.1971], ["O", 0.2113, 0.5629, 0.0495], ["O", 0.0617, 0.0325, 0.2097], ["O", 0.7419, 0.7743, 0.3119], ["Ba", 0.6196, 0.9379, 0.1327], ["Ba", 0.9701, 0.3436, 0.4617], ["Hf", 0.7287, 0.1997, 0.2346], ["O", 0.6847, 0.2661, 0.5542], ["O", 0.1832, 0.4176, 0.4045], ["O", 0.6241, 0.6373, 0.8533], ["Ba", 0.1924, 0.9017, 0.7971], ["O", 0.6677, 0.6912, 0.4981], ["O", 0.5439, 0.1915, 0.7307], ["O", 0.8978, 0.2798, 0.687], ["O", 0.7842, 0.3928, 0.8619], ["O", 0.1592, 0.2293, 0.7319], ["Hf", 0.6178, 0.4814, 0.887], ["Hf", 0.46, 0.7205, 0.9216], ["Hf", 0.3361, 0.4614, 0.9812], ["O", 0.0637, 0.9771, 0.6342], ["O", 0.4818, 0.8275, 0.8099], ["O", 0.4958, 0.3724, 0.9217], ["O", 0.4788, 0.8556, 0.5478], ["O", 0.602, 0.3191, 0.2889], ["Ba", 0.017, 0.4126, 0.8132], ["Hf", 0.7949, 0.2972, 0.998], ["Ba", 0.3789, 0.3566, 0.701], ["Ba", 0.1674, 0.807, 0.4543], ["Hf", 0.7043, 0.1234, 0.4797], ["O", 0.1641, 0.4892, 0.6504], ["O", 0.5044, 0.1036, 0.4908], ["O", 0.8321, 0.1816, 0.3774], ["O", 0.9783, 0.2545, 0.9821], ["O", 0.6092, 0.4218, 0.7243], ["O", 0.0521, 0.8501, 0.9483], ["O", 0.4686, 0.8012, 0.06], ["O", 0.2726, 0.7228, 0.8885], ["Ba", 0.3854, 0.6685, 0.2083], ["Ba", 0.5911, 0.9702, 0.7017], ["Ba", 0.7282, 0.653, 0.1215], ["Hf", 0.1135, 0.7053, 0.0057], ["O", 0.2938, 0.0761, 0.877], ["O", 0.868, 0.5309, 0.4111], ["O", 0.3539, 0.5301, 0.8196], ["O", 0.9774, 0.9575, 0.4183], ["O", 0.2493, 0.6882, 0.6219], ["O", 0.4176, 0.4918, 0.5372], ["Ba", 0.0709, 0.5443, 0.2379], ["Ba", 0.4936, 0.1775, 0.9399], ["O", 0.9955, 0.7102, 0.3297], ["Ba", 0.302, 0.2745, 0.2664], ["O", 0.9582, 0.6562, 0.0691], ["Hf", 0.6109, 0.8295, 0.4351], ["Hf", 0.0767, 0.0771, 0.3762], ["O", 0.6409, 0.2524, 0.0883], ["O", 0.7055, 0.4507, 0.0457], ["O", 0.0874, 0.1643, 0.5228], ["O", 0.7368, 0.1916, 0.8781]]}, "run_times": ["r²SCAN and HSE06 on the channel's crystal in our DFT code (8 atoms): 44 s on 16 vCPUs (Intel Xeon).", "melt, quench and vibrations of the glass with PET-MAD, 6 runs (95 atoms): 847 to 1,868 s each on 4 vCPUs (AMD EPYC, Intel Xeon).", "r²SCAN relaxation of the glass in our DFT code, 6 runs (95 atoms): 130 to 1,600 s each on 16 vCPUs (AMD EPYC, Intel Xeon).", "levels of the glass in our DFT code, once with HSE06 and twice with dielectric-dependent PBE0, 6 runs (95 atoms): 449 to 1,434 s each on 16 vCPUs (AMD EPYC, Intel Xeon).", "melt and quench of the insulator on the channel with PET-MAD, 10 runs (219 atoms): 975 to 1,292 s each on 16 vCPUs (AMD EPYC).", "r²SCAN relaxation of the stack in our DFT code, 10 runs (219 atoms): 273 to 597 s each on 16 vCPUs (AMD EPYC)."]}